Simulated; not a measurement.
{"formula": "Lu2Ge2O7", "space_group": "P-1", "property": "point defect", "of": {"defect": "Al on Ge's site", "site": ["Ge", "2i", 0.298, 0.3336, 0.7299]}, "method": {"name": "r²SCAN supercell at one k-point, searched from several starting structures in PBEsol, relaxed in VASP, given its energies by single points in our DFT code, corrected for its size, and set against HSE06's band edges", "program": "VASP 6.6.1 for the supercells' structures, with our DFT code for their energies, our DFT code for the band edges and the permittivity, and pydefect 0.10.1 for the correction", "known_error": "Twenty-four acceptors' levels were 0.26 eV from measured ones on average, and mostly too deep, and localised holes were up to 0.8 eV too deep; formation energies were 0.5 eV off for Schottky and Frenkel pairs, nearly all in halides, and a like calculation of neutral oxygen vacancies was 0.8 eV off. All those tests but the oxygen vacancies' had VASP's energies for the supercells, and not our DFT code's. The cells weren't relaxed again in our DFT code, which would usually change the energies only slightly. A capture's relaxation and emission peak are more sensitive to that."}, "notes": ["The remaining notes are on the crystal's structure and ground state.", "The gap in r²SCAN is typically 20 to 30% too narrow, by our tests."], "caution": "Some of these results are doubtful; see the notes after them.", "structure": {"cell": {"a": 6.583, "b": 6.795, "c": 6.824, "alpha": 83.87, "beta": 63.16, "gamma": 82.19}, "sites": [["Lu", "2i", 0.2313, 0.4462, 0.2434], ["Lu", "2i", 0.2447, 0.8444, 0.8366], ["Ge", "2i", 0.2302, 0.9387, 0.3514], ["Ge", "2i", 0.298, 0.3336, 0.7299], ["O", "2i", 0.0385, 0.9008, 0.6403], ["O", "2i", 0.1369, 0.1613, 0.9271], ["O", "2i", 0.1435, 0.4632, 0.5959], ["O", "2i", 0.2555, 0.7657, 0.1692], ["O", "2i", 0.3516, 0.5114, 0.87], ["O", "2i", 0.3921, 0.1442, 0.2453], ["O", "2i", 0.4481, 0.7937, 0.4518]], "relaxed_in": "r²SCAN", "starting_structure": "a calculated one from the Open Quantum Materials Database"}, "values": {"host_band_gap_eV": 5.3, "stable_charges": [0, -1], "further_charges_may_be_stable": true, "transition_levels": [{"charges": "0/-1", "above_valence_band_eV": 1.23, "below_conduction_band_eV": 4.08, "kind": "hole localised at the defect"}], "formation_energy_with_fermi_level_at_valence_band_top_eV": {"+1": null, "0": 2.23, "-1": 3.46}, "formation_energy_with_fermi_level_in_mid_gap_eV": 0.81, "growth_for_these_energies": {"favours_the_defect": "most", "chemical_potentials_from_elements_at_0_K_eV": {"Al": -6.88, "Ge": -3.25}, "in_equilibrium_with": ["the phases into which the crystal would decompose, in its place", "O₂ gas at 1000 K and 1 bar", "solid GeO₂ from the Materials Project", "solid Lu₆Ge₄O₁₇ from the Materials Project", "solid LuAlGeO₅ from our own calculations"]}, "unpaired_electrons": {"0": 1, "-1": 0}, "capture_of_a_carrier": {"charge_before": 0, "captures": "electron", "zero_phonon_line_eV": 4.08, "relaxation_energy_eV": 1.24, "mean_phonon_energy_meV": 51, "huang_rhys_factor": 24.2, "classical_barrier_to_nonradiative_capture_eV": 1.63, "emission_peak_if_radiative_eV": 2.84, "emission_width_at_300_K_eV": 0.68}}, "ground_state": {"method": "r²SCAN", "program": "our DFT code", "energy_above_hull_meV_per_atom": 46, "magnetic_order": "none"}, "notes_on_the_results": {"notes": ["Charges from +3 to −1 were calculated, in a supercell of 88 atoms whose images lie 9.9 Å apart. There, at one mean-value k-point, away from Γ, VASP relaxed 16 defect structures with PBEsol, and then, with r²SCAN, the best at each charge that the defect held. A relaxation stops, often at its first step in the second functional, once it is predicted to gain under 4 meV more in the first or 8 meV in the second, and that gain is counted. One that runs out of steps may have up to 50 meV left. The size correction (after Kumagai and Oba) uses a static permittivity of 11.0 to 14.9 by axis. Of two sites it is on the one that is lowest at a charge of −1, by 0.32 eV in PBEsol. Its other charges were started only there, and on another site its levels may differ.", "Aligned by the mean electrostatic potential, HSE06's valence-band top lies 0.82 eV below r²SCAN's, and its conduction-band bottom 0.33 eV above r²SCAN's, whose gap is 4.15 eV with the supercell's settings. Unless it is said below, a deep level stays put while those edges move, so its depth changes by that edge's shift.", "The formation energies and levels are from single points in our DFT code with r²SCAN, at the same k-point, on the structures that VASP relaxed: the perfect cell's and the defect's at charges of +2, +1, 0 and −1, and also as the trapped hole distorts it. The elements' energies are our DFT code's too, as the chemical potentials are. The structures, the spins, the orbitals that decide which states count and the relaxation that follows a capture are VASP's. So are r²SCAN's own gap and band edges above, and the energy by which the perfect crystal traps a carrier, which therefore compares only roughly with the energies here.", "At the level (0/−1) the hole is localised on a single O (one with 1 Ge and 2 Lu neighbours). Its energy is taken from the orbital that it empties, in the distorted cell with that orbital filled, since r²SCAN would spread it out, and moves with the valence-band top from r²SCAN to HSE06. It isn't known whether the defect can turn positive, since no starting structure put a second hole into the first one's distortion.", "At a charge of −1, it has 4 O at 1.74 to 1.78 Å, where Ge had 4 O at 1.74 to 1.78 Å. At a charge of 0 the defect has the localised hole. 77% of its orbital is on one O. The O's bond to Ge, of 1.76 Å, lengthens by 0.08 Å, and its 2 bonds to Lu, of 2.18 to 2.27 Å, lengthen by between 0.16 and 0.20 Å.", "At a charge of +1 it or the atoms near it can rearrange, but the best such structure that was found didn't come out stable: it has 4 O at 1.68 to 1.79 Å, where Ge had 4 O at 1.74 to 1.78 Å, and lies 0.4 Å off the site, and one O atom has moved 0.9 Å off its site, and two O have formed a bond of 1.55 Å.", "These energies put the crystal 5 meV per atom above its competing phases of other formulas, which is within the functional's error, so it is taken as level with them, which narrows the chemical potentials' range or fixes them.", "At a charge of 0 the defect can capture an electron from the conduction-band bottom, which frees 4.08 eV. The atoms then move, by 4.7 amu^½ Å in mass-weighted distance, and give 1.24 eV to phonons, so the emission peaks at 2.84 eV. Of that relaxation, 0.34 eV is the correction for the cell's size, mostly for the ions' polarisation beyond it. The motion and its forces are only those within the cell. By the forces that set off that motion, the phonons' mean energy is 51 meV, and so the Huang–Rhys factor is 24. That makes the band 0.59 eV wide at half its height in the cold, and 0.68 eV at 300 K. The two states' parabolas cross 1.6 eV up, which is the classical barrier to capture without light. Any error in HSE06's gap passes into these energies. Stiff modes rule the phonons' mean energy, so the Huang–Rhys factor is a lower bound. In our tests in GaN, this method's emission peaks were 0.15 to 0.9 eV too low.", "By this method a hole also traps itself in the perfect crystal, by 0.93 eV, so no more than the rest of its depth binds it to the defect.", "O₂ is taken as no richer than at 1000 K and 1 bar, and all else is at 0 K. With the Fermi level less than 1.84 eV below the conduction-band bottom its energy is below zero, so it would form until it had pushed the Fermi level back.", "Only the nearest neighbours are listed, so longer bonds may be left out. HSE06 often makes so wide a gap too narrow, by a few tenths of an eV or, in the widest, by over 2 eV, so levels may lie further from one edge or both than is given, and one just inside the true gap may be missed. The edges' error also passes into the formation energies of charged states, and of those with a shallow or localised carrier.", "With two or more holes, this defect may have a lower structure than the search found, since two O atoms can then bond, and not every pair was tried. So the values that this is likeliest to change aren't given, and the others are for the structures that were found.", "The remaining notes are on the crystal's structure and ground state.", "The crystal's relaxation began in space group P1 with 22 atoms in the primitive cell, and ended within 0.03 Å of the higher symmetry of space group P-1.", "The crystal lies 46 meV per atom above another structure of this formula, one built by analogy with a form of Ho₂Ge₂O₇, in space group Fd-3m.", "Another structure of this formula, a measured one (COD 1563634) in space group P4_12_12, lies 28 meV per atom below the crystal."]}, "run_times": {"this_property": ["Our DFT code, r²SCAN single point (22 atoms, 36 k-points): 20 s on 4 vCPUs (AMD EPYC).", "Our DFT code, r²SCAN single point (22 atoms, 180 k-points): 25 s on 16 vCPUs (AMD EPYC).", "Our DFT code, HSE06 single point with band energies (22 atoms, 3×3×3 k-mesh, bands at 1 k-point): 1.9 min on 16 vCPUs (AMD EPYC).", "Our DFT code, r²SCAN single point with band energies (22 atoms, 80 k-points, bands at 4 k-points): 16 s on 16 vCPUs (AMD EPYC).", "Our DFT code, r²SCAN DFPT Γ-point phonons, permittivity and Born charges with their ground state (22 atoms, 36 k-points, further k-points of its own for the field's response): 54 s on 16 vCPUs (AMD EPYC).", "pydefect, finite-size charge corrections, 25 runs: 1 to 3 s each on 4 vCPUs, summing to 52 s.", "Our DFT code, r²SCAN single point, 6 runs (88 atoms, 1 k-point): from 32 s (charged cell) to 3.8 min (spin-polarised, charged cell) on 4 vCPUs (Intel Xeon), summing to 9.1 min.", "Our DFT code, r²SCAN single point with band energies (22 atoms, 80 k-points, bands at 14 k-points): 62 s on 4 vCPUs (Intel Xeon).", "Its runs, timed or not, include those on the perfect crystal, and any on an element, but not those behind its hull of competing phases."]}}